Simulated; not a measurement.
{"formula": "AgHf2TeO8", "space_group": "Cmmm", "property": "relaxed structure and formation energy", "method": {"name": "r²SCAN", "program": "dft", "known_error": "On oxides and halides in our tests, it missed measured formation enthalpies by 0.07 eV per atom and volumes by 1% on average. Its competing phases and elements may have used any of our builds. Put on one zero, their energies agreed within 0.13 meV per atom in nine of ten, but about one magnetic run in fifty ended in another state."}, "notes": ["A learned potential took the relaxation's first steps, and DFT finished it. No distortion of lower symmetry was looked for, except any that an order of spins or orbitals brings, so the crystal may be unstable against one.", "The values with spin–orbit coupling rest on a further run, with no atom moved and the spins started along c. All the others leave it out.", "The hull is built from a list of measured and predicted phases of these elements, in the same method. Most of those were relaxed by a learned potential and then loosely by DFT, which in a few left the potential's cell as it was.", "In our tests the cohesive energies of 22 transition metals missed by 0.4 eV per atom on average, and a compound carries its elements' errors in proportion.", "A label such as O1 counts that element's sites, in the structure's order.", "The formation energy is relative to fcc Ag, hcp Hf, trigonal Te and O₂ molecules.", "Our list of phases has no other structure of this formula, so none was compared.", "Its gap is called direct or indirect in the zone of the magnetic cell, which is twice as large as the crystal's primitive cell and folds its bands.", "r²SCAN can choose the wrong magnetic order, or give one to a crystal that really has none."], "caution": "Some of these results are doubtful; see the notes after them.", "structure": {"cell": {"a": 6.658, "b": 6.714, "c": 6.624}, "sites": [["Ag", "2a", 0, 0, 0], ["Hf", "4l", 0, 0.5, 0.2456], ["Te", "2d", 0, 0, 0.5], ["O", "4g", 0.3137, 0, 0], ["O", "4h", 0.292, 0, 0.5], ["O", "8n", 0, 0.1966, 0.2912]], "relaxed_in": "r²SCAN", "before_relaxation": {"source": "a calculated one from the Alexandria database", "space_group": "Cmmm", "cell": {"a": 6.728, "b": 6.78, "c": 6.669}, "sites": [["Ag", "2a", 0, 0, 0], ["Hf", "4l", 0, 0.5, 0.2461], ["Te", "2d", 0, 0, 0.5], ["O", "4g", 0.3169, 0, 0], ["O", "4h", 0.2935, 0, 0.5], ["O", "8n", 0, 0.1979, 0.2904]]}}, "values": {"formation_energy_eV_per_atom": -2.227, "energy_above_hull_meV_per_atom": 36, "cohesive_energy_eV_per_atom": 5.61, "band_gap_eV": 0.67, "gap_is_direct": false, "least_direct_gap_eV": 0.74, "density_g_per_cm3": 8.08, "volume_Å3_per_atom": 12.34, "magnetic_order": "antiferromagnetic", "kind_of_order_is_decided_in_this_method": true, "net_moment_μB_per_formula_unit": 0.0, "formation_energy_with_spin_orbit_eV_per_atom": -2.219, "band_gap_with_spin_orbit_eV": 0.67, "dimensions_of_bonding": 3, "is_polar": false, "nearest_neighbours_Å": {"Te–O": 1.91, "Hf–O": 2.05, "Ag–O": 2.09}, "neighbours": {"Ag": "6 O (2 at 2.09 and 4 at 2.34 Å) [AgO₆ octahedron, uneven bonds, angles 69 to 111°]", "Hf": "6 O (2 at 2.05, 2 at 2.06 and 2 at 2.18 Å) [HfO₆ octahedron, angles 75 to 103°]", "Te": "6 O (4 at 1.91 and 2 at 1.94 Å) [TeO₆ octahedron]", "O1": "2 Hf at 2.05 Å and 1 Ag at 2.09 Å", "O2": "1 Te at 1.94 Å and 2 Hf at 2.18 Å", "O3": "1 Te at 1.91 Å, 1 Hf at 2.06 Å (Te–O–Hf 142°) and 1 Ag at 2.34 Å"}, "shortest_distances_of_other_pairs_Å": {"Hf–Hf": 3.25, "Ag–Hf": 3.71}, "lowest_mixture_of_other_formulas": [{"formula": "HfO2", "space_group": "P2_1/c", "share_of_atoms": 0.5, "formation_energy_eV_per_atom": -3.802, "structure_is_from": "the Materials Project"}, {"formula": "AgTeO4", "space_group": "P2_1/c", "share_of_atoms": 0.5, "formation_energy_eV_per_atom": -0.724, "structure_is_by_analogy": true}], "energy_above_that_mixture_meV_per_atom": 36}, "notes_on_the_results": {"notes": ["In a separate calculation of its elastic constants at 0 K, a strain lowered the structure's energy, so it came out mechanically unstable. These values are for it undistorted.", "Through its 6 O, Ag shares edges with 2 Te, and corners with 8 Hf. Through its 6 O, Hf shares edges with 2 Hf, and corners with 4 Ag and 4 Te. Through its 6 O, Te shares edges with 2 Ag, and corners with 8 Hf.", "Without a U, the gap in r²SCAN of a compound with moments on an open d shell can be several times too narrow."]}, "run_times": {"relaxation_and_ground_state": ["The learned potential PET-MAD, first guess at the structure, which DFT may not use (12 atoms): 13 s on 4 vCPUs (AMD EPYC).", "r²SCAN single point, 8 runs (12 atoms): from 11 s (192 k-points, light settings) to 28 s (192 k-points, spin-polarised, light settings) on 4 vCPUs (AMD EPYC), summing to 2.3 min.", "r²SCAN single point, 11 runs (spin-polarised): from 12 s (24 atoms, 96 k-points, light settings) to 68 s (24 atoms, 384 k-points) on 16 vCPUs (AMD EPYC), summing to 3.9 min.", "r²SCAN relaxation, 2 runs (spin-polarised): 19 s (12 atoms, 256 k-points, 7 steps) and 2.1 min (24 atoms, 384 k-points, 5 steps) on 16 vCPUs (AMD EPYC).", "r²SCAN single point with band energies, 4 runs (24 atoms, spin-polarised): from 17 s (45 k-points, bands at 14 k-points) to 99 s (384 k-points, bands at 132 k-points) on 16 vCPUs (AMD EPYC), summing to 4.3 min.", "r²SCAN+SOC single point with band energies (24 atoms, 45 k-points, bands at 14 k-points): 3.9 min on 16 vCPUs (AMD EPYC).", "Together these used 4.1 vCPU-hours."]}}